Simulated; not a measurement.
{"formula": "Pd3Cu3Ag", "space_group": "P6_3/m", "property": "Bader charges", "method": {"name": "r²SCAN, with Bader's analysis of the density", "program": "our DFT code", "known_error": "In our tests on over 100 crystals, our DFT code's and VASP's mean charges of an element differed by 0.01 e in the median, and by about 0.3 e at most, in perchlorates, where our DFT code's match a calculation with all the electrons."}, "notes": ["A Bader charge is not an oxidation state: in a salt it's usually smaller, and in an alloy it also counts how the atoms share the space.", "Our own script averages the atoms' charges, and gives any maximum of the density on a bond between two like atoms of a non-metal or metalloid to those atoms.", "Electrons between the atoms, as in an electride, count as an atom's unless the density has a maximum there."], "values": {"mean_charges_e": {"Pd": -0.2, "Cu": 0.2, "Ag": -0.01}, "mean_basin_volumes_Å3": {"Pd": 15.6, "Cu": 11.6, "Ag": 15.5}}, "structure": {"cell": {"a": 7.12, "c": 4.421}, "sites": [["Pd", "6h", 0.0315, 0.2407, 0.25], ["Cu", "6h", 0.4761, 0.3804, 0.25], ["Ag", "2c", "1/3", "2/3", 0.25]], "relaxed_in": "r²SCAN", "starting_structure": "a calculated one from the Alexandria database"}, "ground_state": {"method": "r²SCAN", "program": "our DFT code", "energy_above_hull_meV_per_atom": 71, "magnetic_order": "none"}, "run_times": {"this_property": ["Our DFT code, r²SCAN single point with Bader charges (14 atoms, 539 k-points): 68 s on 4 vCPUs (Intel Xeon)."]}}